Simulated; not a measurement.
{"formula": "C12H6N4O2S2", "space_group": "P2_1/c", "property": "refractive index and optical absorption", "method": {"name": "r²SCAN+rVV10 by independent particles, moved to HSE06's gap, without excitons, local fields, phonons or spin–orbit coupling", "program": "dft", "known_error": "In our tests on three crystals of molecules or rare-gas atoms the refractive index was 6 to 9% too high, partly because their relaxed cells are denser than the measured ones."}, "notes": ["Local fields, which are strong in a molecule or a molecular ion, would lower the index most along its bonds, and can halve the birefringence, though they hardly changed a carbonate's.", "The onsets rest on HSE06's gap, which is too narrow in such crystals, and leave out excitons, which lower a real edge and so take back much of that error, or reverse it. In our two tests, that gap lay 0.3 and 0.4 eV above the measured edge of absorption.", "Coordinates of k are in the reciprocal axes of the conventional cell.", "The remaining notes are on the crystal's structure and ground state.", "In a crystal of molecules, the gap in r²SCAN+rVV10 was typically 35 to 45% narrower than by G₀W₀ in our tests."], "structure": {"cell": {"a": 3.764, "b": 15.518, "c": 9.959, "beta": 96.91}, "sites": [["C", "4e", 0.0894, 0.0351, 0.036], ["C", "4e", 0.0932, 0.1967, 0.4562], ["C", "4e", 0.1505, 0.1079, 0.4757], ["C", "4e", 0.2406, 0.1643, 0.0805], ["C", "4e", 0.245, 0.2447, 0.5651], ["C", "4e", 0.3417, 0.0892, 0.5984], ["H", "4e", 0.0523, 0.7248, 0.1333], ["H", "4e", 0.057, 0.0598, 0.4014], ["H", "4e", 0.4264, 0.0277, 0.6414], ["O", "4e", 0.0298, 0.1161, 0.9879], ["N", "4e", 0.3143, 0.0324, 0.1456], ["N", "4e", 0.4155, 0.1164, 0.1745], ["S", "4e", 0.453, 0.1795, 0.6913]], "relaxed_in": "r²SCAN+rVV10", "starting_structure": "a measured one from the Crystallography Open Database"}, "values": {"refractive_index_at_long_wavelengths": 2.01, "electronic_permittivity": 4.04, "refractive_index_at_589_nm": 2.19, "refractive_index_at_589_nm_by_polarisation": {"at 33° from a": 1.6, "at 39° from c": 2.18, "along b": 2.66}, "birefringence_at_long_wavelengths": 0.758, "birefringence_at_589_nm": 1.061, "abbe_number": 4.3, "onset_of_direct_absorption_at_1_per_μm_eV": 2.76, "onset_above_band_gap_eV": 0.0, "onset_of_direct_absorption_at_10_per_μm_eV": 2.77, "direct_absorption_at_589_nm_per_μm": 0, "efficiency_of_an_ideal_solar_cell_0.5_μm_thick_by_direct_absorption_percent": 7.7}, "ground_state": {"method": "r²SCAN+rVV10", "program": "dft", "energy_above_hull_meV_per_atom": 347, "magnetic_order": "none"}, "notes_on_the_results": {"notes": ["Every transition is moved up by 0.64 eV, which makes the least direct gap 2.76 eV, as in HSE06. That is also its band gap.", "The transition across r²SCAN+rVV10's least direct gap, at a point near k = (0, 0.47, 0), is allowed: its Kane energy 2|p|²/m is 1.34 eV, as a mean over polarisations. Several states lie at each end, and the Kane energy is summed over those at one end.", "Some polarisation reaches 1 per μm at 2.76 eV, and at 3.55 eV all of them do, a spread of 0.78 eV. The first polarisation lies along b and the last at 30° from c, 90° apart.", "Up to 10 eV, the mean ε₂, smoothed by 0.1 eV, has 7 peaks, of which the lowest in energy and the most prominent are 3.5 at 2.9 eV, 4.2 at 3.6 eV, 3.8 at 4.8 eV and 3.0 at 7.0 eV.", "Sunlight (AM1.5G) offers 3.4 mA/cm² above the band gap of 2.76 eV, of which a film 500 nm thick on a mirror, with no reflection at its front, absorbs 3.4. With only the radiative loss of a perfect absorber with that gap, a film's efficiency would be 7.7%."]}, "run_times": {"this_property": ["HSE06 single point with band energies (52 atoms, 20 k-points, bands at 7 k-points): 32 s on 32 vCPUs (AMD EPYC).", "r²SCAN+rVV10 single point with independent-particle optics (52 atoms, 28 k-points, 232 bands, k·p interpolation between the k-points): 42 s on 16 vCPUs (AMD EPYC).", "r²SCAN+rVV10 single point with independent-particle optics (52 atoms, 28 k-points, 1 k-point for the optics, 69 empty bands): 25 s on 16 vCPUs (AMD EPYC).", "Together these used 35 vCPU-minutes."]}}